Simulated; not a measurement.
{"formula": "CoP2", "space_group": "P2_1/c", "property": "relaxed structure and ground state", "method": {"name": "r²SCAN+D3", "program": "dft", "in_general": "The crystal is relaxed with density functional theory in a plane-wave PAW code, using r²SCAN+D3, with spin. That is r²SCAN, a meta-GGA functional, with the D3(BJ) correction for dispersion forces. DFT starts from a learned potential's guess (PET-MAD or PET-OMat) where that lies near the starting structure, and from the starting structure too where the guess goes far. A few collinear magnetic orders are tried wherever a moment survives, and the relaxation keeps the starting symmetry unless such an order lowers it. All this is at 0 K, for perfectly ordered crystals, without zero-point energy, spin–orbit coupling or a Hubbard U. D3 adds an attraction between pairs of atoms, whose strength goes by their elements and their numbers of neighbours. It is used with Becke–Johnson damping and without its three-body term. D4 has one, but its pair terms differ too, since they depend on charges and have other fitted numbers. In the binding between layers, chains or molecules, that difference outweighed the triples in about half of 38 crystals that we compared. For some elements the pairs' strength can change abruptly with the number of neighbours, which put steps of up to 75 meV per atom in the energies of their measured crystals as we scaled the cells. Such steps turned up with Cr, Mn, Fe, Co, Ni, Ge, Mo, Tc, Ru, Pd, In, Sn, W, Re, Tl and Pb, though seldom with some of them.", "caveats": ["r²SCAN puts the magnetic metals Cr, Fe and Co too low in energy beside many of their compounds, so one that has been made can seem unstable, most of all where that element is among its competing phases. In our tests, the formation energies of CoSb, Co₂P, Zr₂Co, HfCo₂, FeGe, FeSi and Cr₃Si lay about 0.1 to 0.2 eV per atom above measured ones, but those of Pt's alloys with Cr or Fe (CrPt₃, FePt, FePt₃ and Fe₃Pt) lay about as far below."]}, "notes": ["r²SCAN puts the magnetic metals Cr, Fe and Co too low in energy beside many of their compounds, so one that has been made can seem unstable, most of all where that element is among its competing phases. In our tests, the formation energies of CoSb, Co₂P, Zr₂Co, HfCo₂, FeGe, FeSi and Cr₃Si lay about 0.1 to 0.2 eV per atom above measured ones, but those of Pt's alloys with Cr or Fe (CrPt₃, FePt, FePt₃ and Fe₃Pt) lay about as far below.", "The dispersion term of r²SCAN+D3 can change abruptly with an atom's number of neighbours. As we scaled measured crystals' cells, this put steps of up to 15 meV per atom in the energies of some with Co. We didn't check this crystal or its elements' references for such a step. One could make its cell and energy wrong."], "structure": {"cell": {"a": 5.49, "b": 5.496, "c": 5.559, "beta": 114.47}, "sites": [["Co", "4e", 0.228, 0.0017, 0.2119], ["P", "4e", 0.1607, 0.1282, 0.8181], ["P", "4e", 0.3424, 0.6266, 0.1322]], "relaxed_in": "r²SCAN+D3", "starting_structure": "a measured one from the Crystallography Open Database", "before_relaxation": {"space_group": "P2_1/c", "cell": {"a": 5.551, "b": 5.549, "c": 5.614, "beta": 114.71}, "sites": [["Co", "4e", 0.2292, 0.0012, 0.2141], ["P", "4e", 0.1617, 0.1279, 0.818], ["P", "4e", 0.341, 0.6267, 0.1352]]}}, "values": {"volume_Å3_per_atom": 12.72, "density_g_per_cm3": 5.26, "formation_energy_eV_per_atom": -0.569, "band_gap_eV": 0.57, "least_direct_gap_eV": 0.57, "magnetic_order": "none"}, "measured": ["Measured at an unlisted temperature: a = 5.551 Å, b = 5.549 Å, c = 5.614 Å and β = 114.71° (Jeitschko et al., Journal of Solid State Chemistry 52, 320, 1984; COD 1536136). The relaxed volume is 2.8% smaller. In the measured cell, the relaxed fractional coordinates put every atom within 0.03 Å of its measured place."], "notes_on_the_results": {"notes": ["Relaxed CoP₂: space group P2_1/c, 12 atoms in the primitive cell, 12.72 Å³ per atom, 5.26 g/cm³", "Neighbours: Co has 6 P at 2.18 to 2.27 Å and 1 Co at 2.63 Å [CoP₆ octahedron, angles 80 to 106°]. P1 has 3 Co (1 at 2.18 and 2 at 2.19 Å) and 1 P at 2.21 Å. P2 has 1 P at 2.21 Å and 3 Co (1 at 2.25, 1 at 2.26 and 1 at 2.27 Å).", "Formation energy: −0.569 eV per atom, from ferromagnetic fcc Co (space group Fm-3m; r²SCAN+D3 puts this form 24 meV per atom lower than hcp Co) and black P (space group Cmce; measured enthalpies start from red P or else from white P, which lies higher).", "Magnetism: no moments survive from a start with parallel spins.", "Band gap (r²SCAN+D3): 0.57 eV, direct, at the zone-boundary point k = (0.5, 0, 0). The conduction bands are as low at a point near k = (0.04, 0, 0.22), to within 0.01 eV. Here k is in the reciprocal axes of the conventional cell."]}, "run_times": {"this_calculation": ["The learned potential PET-OMat, first guess at the structure, which DFT may not use (12 atoms): 7 s on 4 vCPUs (Intel Xeon).", "r²SCAN+D3 single point, 3 runs (12 atoms): from 9 s (60 k-points, spin-polarised) to 12 s (256 k-points) on 4 vCPUs (AMD EPYC), summing to 31 s.", "r²SCAN+D3 relaxation (12 atoms, 128 k-points, 6 steps): 5 s on 16 vCPUs (AMD EPYC).", "r²SCAN+D3 single point with band energies (12 atoms, 144 k-points, bands at 257 k-points): 18 s on 16 vCPUs (AMD EPYC).", "r²SCAN+D3 single point with band energies, 2 runs (12 atoms, 144 k-points): 8 s (bands at 11 k-points) and 11 s (bands at 54 k-points) on 4 vCPUs (AMD EPYC).", "s-dftd3, D3 dispersion energies at several volumes (12 atoms): 1 s on 4 vCPUs (Intel Xeon).", "Together these used 10 vCPU-minutes."]}}